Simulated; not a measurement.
{"formula": "La2MnPt4Sb3", "space_group": "P-4m2", "property": "plasma frequency and Fermi velocity", "method": {"name": "r²SCAN", "program": "The DFT code and BoltzTraP2 26.3.1", "known_error": "In our tests on 28 metals, its plasma frequencies missed the measured ones by 13% in the median and were mostly too high, most of all in the magnets Fe and FeSn, at 1.7 and 2.6 times the measured."}, "notes": ["BoltzTraP2 interpolated the bands from 739 irreducible k-points. The sums over the Fermi surface are at 300 K, without spin–orbit coupling. The plasma frequency is Drude's, unscreened. All electrons are taken to have one mean free path λ, which isn't calculated. Correlations that make electrons heavier are left out.", "These are the figures of the magnetic order that is given, and can change much with that order.", "The remaining notes are on the crystal's structure and ground state.", "r²SCAN can give a metal moments that are too large, or that the real one lacks, and can choose the wrong order."], "values": {"plasma_frequency_eV": 2.3, "rms_fermi_velocity_1e5_m_per_s": 3.19, "resistivity_times_mean_free_path_1e-16_ohm_m2": 34.3, "lowest_plasma_frequency_eV": 2.21, "highest_plasma_frequency_eV": 2.34, "resistivity_times_mean_free_path_along_best_axis_1e-16_ohm_m2": 32.9, "resistivity_times_mean_free_path_along_worst_axis_1e-16_ohm_m2": 37.3}, "structure": {"cell": {"a": 4.564, "c": 10.621}, "sites": [["La", "2g", 0, 0.5, 0.2596], ["Mn", "1a", 0, 0, 0], ["Pt", "1c", 0.5, 0.5, 0.5], ["Pt", "1d", 0, 0, 0.5], ["Pt", "2g", 0, 0.5, 0.8771], ["Sb", "1b", 0.5, 0.5, 0], ["Sb", "2g", 0, 0.5, 0.6324]], "relaxed_in": "r²SCAN", "starting_structure": "a calculated one from the Alexandria database"}, "ground_state": {"method": "r²SCAN", "program": "dft", "energy_above_hull_meV_per_atom": 67, "magnetic_order": "antiferromagnetic"}, "notes_on_the_results": {"notes": ["The plasma frequency is 2.34 eV in the ab plane and 2.21 along c, with a root mean square of 2.30. On their own k-mesh, these sums have 0.44 states per eV and atom at the Fermi level.", "The resistivity times λ is 32.9 × 10⁻¹⁶ Ω m² in the ab plane and 37.3 along c, with a harmonic mean of 34.3."]}, "run_times": {"this_property": ["r²SCAN single point with band energies, 10 runs (20 atoms, 256 k-points, spin-polarised): from 62 s (bands at 60 k-points) to 12 min (bands at 369 k-points) on 16 vCPUs, summing to 56 min.", "BoltzTraP2, band interpolation and Boltzmann transport, 5 runs (20 atoms, 16 bands): from 3 s (20 irreducible k-points) to 7 s (739 irreducible k-points) on 4 vCPUs, summing to 21 s.", "Together these used 15 vCPU-hours."]}}